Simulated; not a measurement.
{"series": "Crystals of Mn with 2 ligands bound by 1 C, 1 ligand bound by 2 C, 1 ligand bound by 5 C", "what_changes": "the ligands, or the crystal's form", "about": "These values are gathered from the members' own records, and the series may have further members that aren't given here. A pair of members is compared in the methods that have both. The methods disagree on it if two put it in opposite orders, each by more than any stated margin, and it's otherwise too close to tell if one is within that margin. Signs are counted likewise. A percentage is null where the mean size is within the margin. Agreement between methods doesn't show that they're right.", "quantities": [{"quantity": "the static energy of sublimation, in kJ/mol", "methods_and_checks": ["Plane-wave PAW DFT in VASP 6.6.1, at 520 eV, without spin–orbit coupling. rev-vdW-DF2 relaxed the crystal, with its cell and in its starting symmetry unless a mode at Γ proved clearly unstable, and the free molecule. r²SCAN-D4, r²SCAN+rVV10 and, in all but the dearest crystals, PBE0-D4 are single points on those structures. The compound is taken to stay this crystal and to evaporate whole: melting, other crystal forms, the loss of a ligand and decomposition weren't calculated, so a value doesn't show that it can be sublimed. In a check against measurements, rev-vdW-DF2 met our marks for enthalpies and temperatures, but missed our mark for changes between like compounds. They're mostly halides, carbonyls, cyclopentadienyls and β-diketonates, with no amide or alkoxide. Some vibrations, single points and gases' shapes were redone after its first scores. On 69 measured crystals the enthalpy's mean error was 13% in rev-vdW-DF2, 13% in r²SCAN-D4, 19% in r²SCAN+rVV10 and 11% in PBE0-D4, with biases of +8%, +3%, +17% and +3%. Part of that is the measurements', as two of one compound differ by 13% on average, in the 39 that have several. In rev-vdW-DF2 the change between 92 like pairs was off by 14 kJ/mol (81% of its mean size), with the right sign in 40 of the 53 changes of 10 kJ/mol or more. On 29, the kelvins at which a measured pressure is reached were off by 8%, 12%, 8% and 12%, in that order of methods, and the pressures by a mean 1.0, 1.6, 1.0 and 1.7 powers of ten. For the 16 metal-organics, hypothetical packings included, log10 of the calculated pressure over the measured one averaged +1.2, +1.9, +0.1 and +2.4, and 9 M(acac)3's entropies of sublimation were 12 to 20% too high, which r²SCAN+rVV10's high enthalpies offset. Hypothetical packings were off by 24% in 25 enthalpies and 15% in 6 temperatures, in rev-vdW-DF2. The worst temperature, ZrBr4's, was off by -44%."], "members": [{"member": "Mn(C5H5)(C3H4)(CO)2 (C5H5 is c1cc[cH-]c1; C3H4 is C=C=C) in P2_1/c, COD 4077819", "rev-vdW-DF2": 90.6, "r²SCAN-D4": 84.1, "r²SCAN+rVV10": 95.6, "PBE0-D4": 79.8}, {"member": "Mn(C5H5)(C3H2F2)(CO)2 (C5H5 is c1cc[cH-]c1; C3H2F2 is C=C=C(F)F) in P-1, COD 4077820", "rev-vdW-DF2": 92.5, "r²SCAN-D4": 87.5, "r²SCAN+rVV10": 101.3, "PBE0-D4": 80.0}, {"member": "Mn(C5H5)(C3F4)(CO)2 (C5H5 is c1cc[cH-]c1; C3F4 is FC(F)=C=C(F)F) in P-1, COD 4077821", "rev-vdW-DF2": 96.0, "r²SCAN-D4": 91.6, "r²SCAN+rVV10": 107.3, "PBE0-D4": 82.6}], "agreement": {"margin": 2.0, "all methods": {"on_each_member's_sign": {"agree": 3, "disagree": 0}, "on_each_pair's_order": {"agree": 2, "disagree": 0, "too_close_to_tell": 1}}, "r²SCAN-D4 against rev-vdW-DF2": {"on_each_member's_sign": {"agree": 3, "disagree": 0}, "on_each_pair's_order": {"agree": 2, "disagree": 0, "too_close_to_tell": 1}, "mean_difference": -5.3, "mean_absolute_difference_as_percent_of_the_mean_size": 5.7, "mean_absolute_difference_in_changes_between_members_as_percent_of_their_mean_size": 38.9}, "r²SCAN+rVV10 against rev-vdW-DF2": {"on_each_member's_sign": {"agree": 3, "disagree": 0}, "on_each_pair's_order": {"agree": 2, "disagree": 0, "too_close_to_tell": 1}, "mean_difference": 8.37, "mean_absolute_difference_as_percent_of_the_mean_size": 9.0, "mean_absolute_difference_in_changes_between_members_as_percent_of_their_mean_size": 116.7}, "PBE0-D4 against rev-vdW-DF2": {"on_each_member's_sign": {"agree": 3, "disagree": 0}, "on_each_pair's_order": {"agree": 2, "disagree": 0, "too_close_to_tell": 1}, "mean_difference": -12.2, "mean_absolute_difference_as_percent_of_the_mean_size": 13.1, "mean_absolute_difference_in_changes_between_members_as_percent_of_their_mean_size": 48.1}}}, {"quantity": "the temperature at which the crystal's vapour pressure is 133 Pa, in K", "methods_and_checks": ["Plane-wave PAW DFT in VASP 6.6.1, at 520 eV, without spin–orbit coupling. rev-vdW-DF2 relaxed the crystal, with its cell and in its starting symmetry unless a mode at Γ proved clearly unstable, and the free molecule. r²SCAN-D4, r²SCAN+rVV10 and, in all but the dearest crystals, PBE0-D4 are single points on those structures. The compound is taken to stay this crystal and to evaporate whole: melting, other crystal forms, the loss of a ligand and decomposition weren't calculated, so a value doesn't show that it can be sublimed. Every method shares rev-vdW-DF2's harmonic vibrations. The crystal has no thermal expansion or disorder, which overstates the entropy of sublimation and the pressure. The gas is ideal, with one conformer and any mirror image. Above its melting point the real pressure is the liquid's, which is lower. In a check against measurements, rev-vdW-DF2 met our marks for enthalpies and temperatures, but missed our mark for changes between like compounds. They're mostly halides, carbonyls, cyclopentadienyls and β-diketonates, with no amide or alkoxide. Some vibrations, single points and gases' shapes were redone after its first scores. On 69 measured crystals the enthalpy's mean error was 13% in rev-vdW-DF2, 13% in r²SCAN-D4, 19% in r²SCAN+rVV10 and 11% in PBE0-D4, with biases of +8%, +3%, +17% and +3%. Part of that is the measurements', as two of one compound differ by 13% on average, in the 39 that have several. In rev-vdW-DF2 the change between 92 like pairs was off by 14 kJ/mol (81% of its mean size), with the right sign in 40 of the 53 changes of 10 kJ/mol or more. On 29, the kelvins at which a measured pressure is reached were off by 8%, 12%, 8% and 12%, in that order of methods, and the pressures by a mean 1.0, 1.6, 1.0 and 1.7 powers of ten. For the 16 metal-organics, hypothetical packings included, log10 of the calculated pressure over the measured one averaged +1.2, +1.9, +0.1 and +2.4, and 9 M(acac)3's entropies of sublimation were 12 to 20% too high, which r²SCAN+rVV10's high enthalpies offset. Hypothetical packings were off by 24% in 25 enthalpies and 15% in 6 temperatures, in rev-vdW-DF2. The worst temperature, ZrBr4's, was off by -44%."], "members": [{"member": "Mn(C5H5)(C3H2F2)(CO)2 (C5H5 is c1cc[cH-]c1; C3H2F2 is C=C=C(F)F) in P-1, COD 4077820", "rev-vdW-DF2": 333.0, "r²SCAN-D4": 313.0, "r²SCAN+rVV10": 367.0, "PBE0-D4": 285.0}, {"member": "Mn(C5H5)(C3F4)(CO)2 (C5H5 is c1cc[cH-]c1; C3F4 is FC(F)=C=C(F)F) in P-1, COD 4077821", "rev-vdW-DF2": 327.0, "r²SCAN-D4": 311.0, "r²SCAN+rVV10": 368.0, "PBE0-D4": 278.0}], "agreement": {"margin": 5.0, "all methods": {"on_each_member's_sign": {"agree": 2, "disagree": 0}, "on_each_pair's_order": {"agree": 0, "disagree": 0, "too_close_to_tell": 1}}, "r²SCAN-D4 against rev-vdW-DF2": {"on_each_member's_sign": {"agree": 2, "disagree": 0}, "on_each_pair's_order": {"agree": 0, "disagree": 0, "too_close_to_tell": 1}, "mean_difference": -18.0, "mean_absolute_difference_as_percent_of_the_mean_size": 5.5, "mean_absolute_difference_in_changes_between_members_as_percent_of_their_mean_size": 66.7}, "r²SCAN+rVV10 against rev-vdW-DF2": {"on_each_member's_sign": {"agree": 2, "disagree": 0}, "on_each_pair's_order": {"agree": 0, "disagree": 0, "too_close_to_tell": 1}, "mean_difference": 37.5, "mean_absolute_difference_as_percent_of_the_mean_size": 11.4, "mean_absolute_difference_in_changes_between_members_as_percent_of_their_mean_size": 116.7}, "PBE0-D4 against rev-vdW-DF2": {"on_each_member's_sign": {"agree": 2, "disagree": 0}, "on_each_pair's_order": {"agree": 1, "disagree": 0}, "mean_difference": -48.5, "mean_absolute_difference_as_percent_of_the_mean_size": 14.7, "mean_absolute_difference_in_changes_between_members_as_percent_of_their_mean_size": 16.7}}}]}